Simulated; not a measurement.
{"formula": "MgIn2F4", "space_group": "I4/mmm", "property": "Bader charges", "method": {"name": "r²SCAN, with Bader's analysis of the density", "program": "our DFT code", "known_error": "In our tests on over 100 crystals, our DFT code's and VASP's mean charges of an element differed by 0.01 e in the median, and by about 0.3 e at most, in perchlorates, where our DFT code's match a calculation with all the electrons."}, "notes": ["A Bader charge is not an oxidation state: in a salt it's usually smaller, and in an alloy it also counts how the atoms share the space.", "Our own script averages the atoms' charges, and gives any maximum of the density on a bond between two like atoms of a non-metal or metalloid to those atoms.", "The remaining notes are on the crystal's structure and ground state.", "The gap of a halide in r²SCAN is typically 25 to 35% too narrow, by our tests."], "structure": {"cell": {"a": 3.931, "c": 14.96}, "sites": [["Mg", "2a", 0, 0, 0], ["In", "4e", 0, 0, 0.3519], ["F", "4c", 0, 0.5, 0], ["F", "4e", 0, 0, 0.1316]], "relaxed_in": "r²SCAN", "starting_structure": "a calculated one from the Alexandria database"}, "values": {"mean_charges_e": {"Mg": 1.79, "In": 0.9, "F": -0.9}, "mean_basin_volumes_Å3": {"Mg": 4.3, "In": 27.5, "F": 14.1}}, "ground_state": {"method": "r²SCAN", "program": "our DFT code", "energy_above_hull_meV_per_atom": 115, "magnetic_order": "none"}, "run_times": {"this_property": ["Our DFT code, r²SCAN single point with Bader charges (7 atoms, 400 k-points): 9 s on 4 vCPUs (Intel Xeon)."]}}